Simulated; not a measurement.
{"formula": "CrNbMoO6", "space_group": "C2/c", "property": "surface energy and band edges", "of": {"face": "(0 0 1)", "termination": "half a plane of Mo, with 3 O at 1.18 Å beneath it as cut"}, "method": {"name": "r²SCAN+U (U = 1 eV on Cr and 2.7 eV on Mo) on a slab", "program": "dft"}, "notes": ["The cut leaves half of one plane on each side, and a face that ends in a whole plane can have very different values.", "The cut breaks 13.7 Mo–O (2.02 to 2.10 Å) bonds per nm², for the two new faces together.", "In the slab, the orbitals that have a U started from the crystal's own filling. The free atoms were slightly shaken. The outer ions' other fillings weren't searched, and one may lie lower.", "The slab is bare and stoichiometric. A learned potential (PET-OMat) chose its cut and starting positions, from which r²SCAN+U relaxed it.", "The remaining notes are on the crystal's structure and ground state.", "The gap in r²SCAN+U may be too narrow, but a U on Mo or W can also open a gap in a crystal that is really a metal.", "r²SCAN+U can choose the wrong magnetic order, or give one to a crystal that really has none.", "With a U, an order of the d orbitals can distort a crystal far more than it really does."], "caution": "Some of these results are doubtful; see the notes after them.", "structure": {"cell": {"a": 5.061, "b": 8.661, "c": 8.996, "beta": 91.12}, "sites": [["Cr", "4e", 0, 0.3322, 0.25], ["Nb", "4e", 0, 0.6622, 0.25], ["Mo", "4a", 0, 0, 0], ["O", "8f", 0.1603, 0.4975, 0.6308], ["O", "8f", 0.1623, 0.1644, 0.6323], ["O", "8f", 0.1636, 0.1686, 0.1294]], "relaxed_in": "r²SCAN+U (U = 1 eV on Cr and 2.7 eV on Mo)", "starting_structure": "a calculated one from the Alexandria database", "slab": {"atoms": 72, "thickness_A": 18.0, "surface_cell": {"a": 5.06, "b": 8.66, "gamma": 90.0}}}, "values": {"surface_energy_J_per_m2": null, "ionisation_energy_eV": null, "electron_affinity_eV": null}, "ground_state": {"method": "r²SCAN+U", "program": "dft", "energy_above_hull_meV_per_atom": 68, "magnetic_order": "ferromagnetic"}, "notes_on_the_results": {"notes": ["The slab, or the cell that it's set against, may not have kept the crystal's state of spins and orbitals. So its figures are unreliable, and none is given as a value.", "The remaining notes are on the crystal's structure and ground state.", "The crystal's relaxation began in space group P-31c with 18 atoms in the primitive cell, and didn't keep that symmetry.", "The gap depends on the magnetic order: on the k-points of the final runs in r²SCAN+U, an order with opposed spins at +2.7 meV per Cr or Mo atom has a gap about 0.4 eV wider than the given order's."], "on_the_method": {"known_error": "None applies, since it gives no value."}}, "run_times": {"this_property": ["The learned potential PET-OMat, first guess at the structure, which DFT may not use (36 atoms): 10 s on 4 vCPUs (Intel Xeon).", "The learned potential PET-OMat, screening and relaxations of candidate slabs, 5 runs: from 9 s (at most 96 atoms) to 8.3 min (at most 200 atoms, 10 faces) on 16 vCPUs, summing to 13 min.", "r²SCAN+U relaxation in a fixed cell, 7 runs (spin-polarised): from 2.0 min (36 atoms, 96 k-points, 6 steps) to 17 min (108 atoms, 9 k-points, cell with vacuum, 12 steps) on 16 vCPUs, summing to 55 min.", "r²SCAN+U single point, 7 runs (spin-polarised): from 51 s (36 atoms, 96 k-points) to 5.7 min (108 atoms, 18 k-points, cell with vacuum) on 16 vCPUs, summing to 19 min.", "r²SCAN+U single point with band energies, 2 runs (spin-polarised): 11 s (18 atoms, 108 k-points, bands at 1 k-point) and 11 min (108 atoms, 18 k-points, bands at 22 k-points, cell with vacuum) on 16 vCPUs (Intel Xeon).", "r²SCAN+U single point with band energies (18 atoms, 32 k-points, bands at 1 k-point, spin-polarised): 11 s on 4 vCPUs (Intel Xeon).", "HSE06 single point with band energies, 2 runs (18 atoms, 32 k-points, bands at 2 k-points, spin-polarised): 34 to 41 s each on 16 vCPUs.", "PBEsol+U single point, 2 runs (18 atoms, 18 k-points, spin-polarised): 8 s each on 4 vCPUs (AMD EPYC).", "PBEsol+U search for the lowest filling of the orbitals (18 atoms, 18 k-points, spin-polarised, light settings): 79 s on 4 vCPUs (AMD EPYC).", "Together these used 27 vCPU-hours.", "These runs were for 3 cuts of its faces together."]}}